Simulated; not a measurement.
{"formula": "SrLaAg2", "space_group": "Amm2", "property": "orbital make-up of the electronic states", "method": {"name": "r²SCAN, with Löwdin's projections of the states", "program": "our DFT code", "known_error": "In our tests on 61 crystals, our DFT code and VASP agreed within 0.05 eV on a centre and 1 point on a share nine times in ten, but another choice of orbitals often changes a share by 10 to 60% of itself, and typically moves a centre by 0.1 eV, or by 0.3 for an early metal's d and 0.7 for a metal's p."}, "notes": ["Our DFT code projects the states on free atoms' orbitals, made orthogonal by Löwdin's method, and our own script averages over energy, so counts and shares are approximate.", "A shell's centre is the mean energy of the middle 80% of its filled states, over all its element's atoms, and its marks are the means around their 10% and 90% points. Its count includes its share of the bonds, so a formally empty shell has one too.", "Energies are from the Fermi level, and states are counted down to −12 eV, or −17 for La 5d. A shell may have gaps between its marks, so its centre is a mean and needn't be a level. Weight in a distant band can pull a mark far out, and the centre too.", "Densities of states are of both spins, and are converged to about 5%, except beside narrow peaks and in dips. Those at the Fermi level are averaged over about 0.1 eV, so beside a steep edge they take in its tail.", "The rest of the states lies in shells that aren't named, such as most elements' outer s, or in no orbital, as between the atoms. Most metals' empty p shells aren't projected on, so their neighbours' counts and shares take in part of that weight.", "The empty d shell of Sr is projected on for the shares, and not for the counts.", "The d shells of Sr and La are wide enough to take in part of the neighbours' states, so their weight in the filled states and at the Fermi level can be too high.", "The f shell of La is empty in the free atom, so its count is mixed in from other states, and its weight in the filled states and at the Fermi level depends much on the projection."], "caution": "The crystal's structure or ground state is in some doubt; see the notes after the results.", "structure": {"cell": {"a": 4.95, "b": 4.166, "c": 11.589}, "sites": [["Sr", "2a", 0, 0, 0], ["La", "2b", 0.5, 0, 0.2757], ["Ag", "2a", 0, 0, 0.7176], ["Ag", "2b", 0.5, 0, 0.5677]], "relaxed_in": "r²SCAN", "starting_structure": "a calculated one from the Alexandria database"}, "values": {"filled_shells": {"La 5d": {"electrons_per_atom": 2.4, "centre_eV": -1.49, "lower_mark_eV": -4.8, "upper_mark_eV": -0.2}, "La 4f": {"electrons_per_atom": 0.1, "centre_eV": -1.72, "lower_mark_eV": -5.3, "upper_mark_eV": -0.1}, "Ag 4d": {"electrons_per_atom": 9.8, "centre_eV": -5.12, "lower_mark_eV": -5.5, "upper_mark_eV": -4.7}}, "states_at_the_fermi_level_per_eV_per_atom": 0.75, "mean_states_per_eV_per_atom_in_ranges_from_the_fermi_level": {"−1.5 to 0 eV": 0.49, "−0.3 to 0 eV": 0.73, "0 to 0.3 eV": 0.84, "0 to 1.5 eV": 1.34}, "shares_at_the_fermi_level_percent": {"La 5d": 47, "Sr 4d": 20, "La 4f": 4, "Ag 4d": 2, "the rest": 25}, "states_at_the_fermi_level_per_eV_per_atom_of_its_element": {"Sr 4d": 0.61, "La 5d": 1.42, "La 4f": 0.13, "Ag 4d": 0.037}}, "ground_state": {"method": "r²SCAN", "program": "our DFT code", "energy_above_hull_meV_per_atom": 33, "magnetic_order": "none"}, "notes_on_the_results": {"notes": ["Within 1.5 eV of the Fermi level the density of states, per eV and atom and averaged over about 0.1 eV, is highest (5.57) at the upper end of that range. Within 1.5 eV of the Fermi level it is lowest (0.084) at the lower end of that range.", "The remaining notes are on the crystal's structure and ground state.", "Another structure of this formula, one from Alexandria in space group P4/mmm, lies 12 meV per atom below the crystal."]}, "run_times": {"this_property": ["Our DFT code, r²SCAN single point with density of states, 2 runs (4 atoms, 567 k-points, 3,757-point k-mesh for the density of states): 36 to 42 s each on 16 vCPUs (Intel Xeon).", "Of these, the runs added for the analysis of the shells (methods run: r²SCAN) used 9.6 vCPU-minutes.", "Of these, the runs added for the analysis of the Fermi level (methods run: r²SCAN) used 11 vCPU-minutes.", "A calculation may also rest on runs that weren't added for it."]}}